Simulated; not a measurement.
{"formula": "C8H12N6O4", "space_group": "P2_1/c", "property": "band gap", "method": {"name": "HSE06, without phonons or spin–orbit coupling, but for the values that name the coupling", "program": "dft", "known_error": "In our tests on crystals of molecules or rare-gas atoms, HSE06's gap was 2 to 4.6 eV narrower than our G₀W₀'s and 3.8 narrower than one measured band gap, though 0.3 above one edge of absorption."}, "notes": ["Coordinates of k are in the reciprocal axes of the conventional cell."], "structure": {"cell": {"a": 5.177, "b": 17.932, "c": 6.366, "beta": 110.11}, "sites": [["C", "4e", 0.1173, 0.2103, 0.1494], ["C", "4e", 0.1312, 0.0095, 0.5947], ["C", "4e", 0.2099, 0.6366, 0.5167], ["C", "4e", 0.3496, 0.5494, 0.1346], ["H", "4e", 0.0921, 0.0174, 0.7518], ["H", "4e", 0.1494, 0.6949, 0.9434], ["H", "4e", 0.2176, 0.0625, 0.5645], ["H", "4e", 0.3141, 0.2349, 0.2437], ["H", "4e", 0.2764, 0.0756, 0.1752], ["H", "4e", 0.3211, 0.5861, 0.5833], ["O", "4e", 0.3154, 0.6091, 0.0351], ["O", "4e", 0.4162, 0.0307, 0.2116], ["N", "4e", 0.0636, 0.1383, 0.1037], ["N", "4e", 0.1145, 0.7488, 0.4392], ["N", "4e", 0.3264, 0.7029, 0.5462]], "relaxed_in": "r²SCAN+rVV10", "starting_structure": "a measured one from the Crystallography Open Database"}, "values": {"band_gap_eV": 6.47, "gap_type": "direct", "valence_top_at": "zone-boundary point k = (0.5, 0, 0)", "conduction_bottom_at": "zone-boundary point k = (0.5, 0, 0)", "least_direct_gap_eV": 6.47, "band_gap_with_spin_orbit_eV": 6.47}, "ground_state": {"method": "r²SCAN+rVV10", "program": "dft", "energy_above_hull_meV_per_atom": 192, "band_gap_eV": 5.34, "magnetic_order": "none"}, "notes_on_the_results": {"notes": ["Spin–orbit coupling doesn't change the gap in r²SCAN on this structure, and so is taken not to change HSE06's."]}, "run_times": {"this_property": ["HSE06 single point with band energies (60 atoms, 10 k-points, bands at 6 k-points): 34 s on 16 vCPUs (Intel Xeon).", "r²SCAN single point, 2 runs (60 atoms): 10 s (20 k-points) and 17 s (84 k-points) on 16 vCPUs (Intel Xeon).", "r²SCAN single point with band energies, 2 runs (60 atoms, 20 k-points): 17 s (bands at 21 k-points) and 23 s (bands at 53 k-points) on 16 vCPUs (Intel Xeon).", "r²SCAN+SOC single point with band energies (60 atoms, 20 k-points, with a search for the band edges over many further k-points): 13 s on 16 vCPUs (AMD EPYC).", "Together these used 30 vCPU-minutes.", "Of these, the runs added for a study of the band edges with spin–orbit coupling (methods run: r²SCAN, r²SCAN+SOC) used 21 vCPU-minutes.", "A calculation may also rest on runs that weren't added for it."]}}